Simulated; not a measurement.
{"material": "amorphous SiO₂/largely crystalline HfO₂ with an oxide layer of 75% Y and 25% Ge", "family": "dipole layers between amorphous silica and largely crystalline hafnia", "design": {"dopant": "Y", "codopant": "Ge", "share": 25}, "added_cations_1e14_per_cm2": {"Ge": 1.81, "Y": 5.44}, "method": "Learned potentials made this structure. NEP89 quenched the two films, and PET-MAD relaxed them, and then, with every mass set to 25 u, melted the middle of the stack at 5000 K, held it at 3200 K for 4.5 ps, cooled it to 1400 K in 9 ps and then to 100 K, and relaxed it. r²SCAN at 500 eV (PAW, Γ point, dipole correction) then relaxed it for up to 12 steps, towards 0.12 eV/Å. Atoms tagged 0 stayed where the potentials put them, and those tagged 2 moved as one body. The undoped stacks' and crystalline oxides' values were calculated beforehand in the DFT code, with the same PAW files. A threshold shift is the vacuum step of a blank, which is the same stack with a layer of HfO₂, less this stack's.", "check_against_measurements": "This method missed its check: for six elements, differences between mean shifts were 0.32 V off, where 0.25 was allowed and predicting no change gives 0.44. That supports a large change's direction, and not its size. The other quantities are unchecked. No measured shift was compared for Ge. Measured with Y alone, in other stacks: −0.14 V for 0.1 nm of its oxide, and −0.22 V for 0.7 nm (Zheng et al., IEEE Transactions on Electron Devices, 2022).", "limits": "There is no silicon channel, gate metal or fixed charge, and the layer was put at the interface by hand. The potentials have no explicit long-range electrostatics. PET-MAD's energies favour large dipoles more than r²SCAN's do, so it probably exaggerates differences between layers. The slab's free faces can set its gap. The melt's height is fixed by an assumed volume for each oxide, which the added thickness mostly repeats.", "note": "This is one small glass. Its step scatters from glass to glass by 0.6 to 1.2 V, depending on the layer, so only the mean of many is a prediction. A state's shares are as the DFT code divides it among the atoms, and another division would give other shares.", "zero_of_the_shifts": "The blank only adds HfO₂ to HfO₂, which should shift nothing, yet its vacuum step lies 0.26 ± 0.05 V from that of the stack with no layer, for an unknown cause. So the zero of these shifts is unsure by about that much, and those from the blank were mostly more negative than the measured ones.", "threshold_shift_of_all_cells_V": {"mean": -0.322, "standard_error": 0.075, "cells": 128, "mean_from_the_stack_with_no_layer": -0.057}, "r2SCAN": {"vacuum_step_hafnia_less_silica_eV": -1.312, "slab_gap_eV": 4.045, "highest_filled_state_shares": {"O": 0.95, "Si": 0.02, "Hf": 0.01, "Y": 0.01, "Ge": 0.0}, "lowest_empty_state_shares": {"O": 0.48, "Si": 0.0, "Hf": 0.32, "Y": 0.03, "Ge": 0.17}, "threshold_shift_V": -0.058, "largest_force_left_eV_per_angstrom": 1.393, "dopants": {"Ge": {"effective_coordination_number": 4.41, "oxygen_bond_angstrom": 1.825, "share_of_its_oxygens_on_Si": 0.11, "share_of_its_oxygens_on_Hf": 0.78}, "Y": {"effective_coordination_number": 5.27, "oxygen_bond_angstrom": 2.26, "share_of_its_oxygens_on_Si": 0.43, "share_of_its_oxygens_on_Hf": 0.57}}, "Si_O_Si_bridges": 43, "oxygens_on_one_Si": 10, "O_O_bonds": 0}, "structure_from_the_learned_potentials": {"cell_angstrom": [10.5, 10.5, 29.0], "elements": "O O Si O O O O Si Si O O Si O O O Si O O Si Si Si O O Si O O O Si O O Si Si O O O O O Si Si O O O Si Si O O Si O O Si O O O O O O O O O Si O Si Si O O O O Si Si O O Si Hf O O O Hf Hf O O O Hf O Hf O Hf Hf O O Hf Hf O O O O Hf O O O O Hf Hf O Hf Hf O O O O O O O O O Hf Hf Hf Hf O O O O O Hf O O Hf O O O O Hf O O O Hf Hf O O O Hf O O O O O Y Ge O Y O Ge Y O Y Y O Y O O O O O O O", "tags": "100010111010110001101101111100110011101101010001000101011110010100001000112212121111212222222122211212122112112211121222122111111112122211221221111111111111111111111", "positions_angstrom": [[9.967, 2.706, 10.789], [0.514, 7.755, 7.998], [7.578, 5.099, 6.037], [5.448, 2.96, 7.391], [10.335, 0.016, 10.887], [6.96, 9.418, 5.82], [1.503, 9.797, 15.711], [9.609, 3.728, 12.051], [2.572, 0.591, 9.401], [1.35, 4.02, 5.452], [1.8, 1.195, 13.468], [0.034, 3.964, 6.437], [1.283, 1.564, 9.309], [4.27, 0.995, 12.844], [3.249, 5.728, 5.683], [6.077, 6.374, 8.29], [7.47, 6.648, 5.463], [9.91, 6.41, 9.773], [10.316, 1.336, 9.948], [3.808, 7.034, 6.447], [6.402, 2.799, 14.884], [8.003, 3.871, 11.922], [5.039, 7.69, 5.618], [6.985, 4.822, 12.752], [1.358, 7.012, 11.635], [7.921, 9.577, 10.311], [7.063, 4.134, 14.235], [5.0, 5.028, 10.636], [6.71, 7.757, 7.724], [0.316, 5.029, 7.628], [6.519, 10.272, 9.758], [2.858, 0.218, 12.58], [4.504, 6.445, 7.821], [2.979, 3.756, 7.524], [10.265, 3.258, 13.46], [2.727, 0.261, 10.968], [10.007, 5.334, 12.061], [4.164, 3.02, 8.348], [10.241, 6.752, 11.332], [6.123, 9.571, 13.172], [4.05, 3.232, 5.2], [1.915, 5.811, 9.437], [5.555, 2.891, 5.784], [9.082, 9.653, 11.476], [9.461, 0.794, 8.631], [3.743, 1.508, 8.756], [9.966, 0.881, 7.101], [6.248, 0.868, 11.037], [0.534, 10.145, 6.789], [2.902, 4.169, 5.932], [2.411, 9.718, 8.528], [6.117, 6.034, 9.896], [6.595, 4.036, 5.272], [5.016, 3.248, 15.52], [0.008, 2.388, 6.824], [5.394, 9.155, 9.984], [5.55, 4.447, 12.017], [2.268, 4.515, 11.922], [3.925, 6.237, 10.976], [0.559, 6.25, 8.639], [9.084, 4.483, 5.871], [5.823, 0.6, 12.601], [1.488, 8.949, 7.442], [4.486, 3.886, 9.672], [8.576, 0.774, 6.291], [6.12, 1.372, 5.609], [6.996, 5.216, 7.572], [7.029, 0.372, 6.546], [2.317, 5.832, 11.019], [2.605, 8.134, 6.556], [6.599, 0.377, 8.17], [6.583, 7.89, 6.099], [9.61, 3.079, 16.197], [1.266, 2.519, 15.711], [6.45, 5.538, 23.792], [1.531, 0.29, 21.986], [3.985, 3.933, 19.607], [2.642, 9.037, 22.268], [8.359, 3.636, 17.88], [9.308, 3.789, 21.788], [5.265, 8.58, 19.243], [6.12, 7.852, 14.911], [8.195, 7.554, 17.969], [9.439, 3.945, 19.605], [4.008, 2.04, 23.756], [1.446, 9.138, 17.714], [0.056, 0.287, 23.373], [4.061, 0.291, 21.792], [9.257, 2.04, 23.748], [2.645, 2.04, 22.277], [7.892, 5.538, 22.264], [9.255, 5.543, 23.744], [6.452, 9.033, 23.793], [2.974, 1.883, 19.963], [1.199, 2.038, 23.8], [5.307, 0.284, 23.377], [4.059, 3.787, 21.793], [8.125, 9.106, 20.114], [0.226, 2.246, 20.074], [6.778, 3.786, 21.985], [3.77, 7.222, 19.549], [5.305, 7.285, 23.37], [9.854, 5.026, 15.875], [5.306, 3.786, 23.378], [7.894, 2.037, 22.27], [8.191, 5.537, 20.181], [2.826, 5.532, 20.247], [1.528, 3.788, 21.987], [6.528, 9.409, 16.293], [5.611, 3.15, 18.896], [9.306, 7.287, 21.781], [6.778, 0.286, 21.983], [2.613, 3.586, 18.175], [8.321, 8.196, 14.879], [7.093, 2.073, 18.291], [0.053, 3.788, 23.376], [6.913, 9.252, 18.272], [2.642, 5.54, 22.27], [1.198, 5.54, 23.794], [9.31, 0.292, 21.785], [0.774, 0.667, 18.255], [4.056, 7.285, 21.786], [6.451, 2.034, 23.796], [4.067, 10.491, 19.541], [8.159, 2.071, 20.048], [0.052, 8.939, 19.262], [9.656, 0.309, 19.652], [7.477, 2.198, 16.02], [9.804, 1.054, 15.398], [2.552, 5.418, 15.343], [10.496, 5.701, 19.15], [0.053, 7.287, 23.368], [4.69, 7.293, 13.548], [1.525, 7.288, 21.976], [4.008, 9.036, 23.743], [7.892, 9.037, 22.262], [8.854, 6.847, 16.16], [6.805, 6.257, 15.909], [6.776, 7.287, 21.975], [1.2, 9.035, 23.793], [9.295, 7.26, 19.669], [9.257, 9.038, 23.738], [4.007, 5.54, 23.748], [8.391, 0.317, 18.075], [4.461, 7.529, 16.03], [7.098, 6.42, 12.776], [1.895, 3.699, 13.88], [1.039, 0.861, 15.086], [6.537, 1.569, 13.763], [1.266, 5.523, 17.292], [4.641, 5.614, 18.531], [1.483, 2.255, 18.761], [8.028, 10.444, 14.801], [9.485, 8.089, 11.775], [4.795, 5.33, 16.389], [2.853, 7.689, 14.595], [8.682, 10.377, 12.823], [5.66, 7.824, 11.675], [2.825, 8.998, 20.198], [0.236, 7.511, 16.684], [2.426, 7.371, 18.068], [0.221, 3.363, 17.878], [3.145, 10.214, 17.892], [2.787, 9.254, 13.148], [5.877, 0.488, 18.772]]}, "structure_after_r2SCAN": {"cell_angstrom": [10.5, 10.5, 29.0], "elements": "O O Si O O O O Si Si O O Si O O O Si O O Si Si Si O O Si O O O Si O O Si Si O O O O O Si Si O O O Si Si O O Si O O Si O O O O O O O O O Si O Si Si O O O O Si Si O O Si Hf O O O Hf Hf O O O Hf O Hf O Hf Hf O O Hf Hf O O O O Hf O O O O Hf Hf O Hf Hf O O O O O O O O O Hf Hf Hf Hf O O O O O Hf O O Hf O O O O Hf O O O Hf Hf O O O Hf O O O O O Y Ge O Y O Ge Y O Y Y O Y O O O O O O O", "tags": "100010111010110001101101111100110011101101010001000101011110010100001000112212121111212222222122211212122112112211121222122111111112122211221221111111111111111111111", "positions_angstrom": [[9.964, 2.684, 10.825], [0.514, 7.755, 7.998], [7.578, 5.099, 6.037], [5.448, 2.96, 7.391], [10.256, -0.021, 10.86], [6.96, 9.418, 5.82], [0.69, 9.811, 15.365], [9.54, 3.784, 11.987], [2.564, 0.589, 9.376], [1.35, 4.02, 5.452], [1.416, 1.288, 13.161], [0.034, 3.964, 6.437], [1.271, 1.558, 9.35], [3.972, 1.198, 12.713], [3.249, 5.728, 5.683], [6.077, 6.374, 8.29], [7.47, 6.648, 5.463], [9.904, 6.441, 9.762], [10.294, 1.323, 9.962], [3.808, 7.034, 6.447], [6.02, 2.917, 14.316], [7.963, 4.037, 11.655], [5.039, 7.69, 5.618], [6.986, 4.924, 12.592], [1.366, 7.02, 11.643], [7.776, 9.549, 10.328], [7.181, 4.121, 14.068], [4.967, 5.018, 10.611], [6.71, 7.757, 7.724], [0.316, 5.029, 7.628], [6.405, 10.214, 9.657], [2.593, 0.3, 12.511], [4.504, 6.445, 7.821], [2.979, 3.756, 7.524], [9.904, 3.363, 13.525], [2.674, 0.073, 10.895], [10.033, 5.355, 12.025], [4.164, 3.02, 8.348], [10.241, 6.784, 11.316], [5.798, 9.719, 12.887], [4.05, 3.232, 5.2], [1.89, 5.797, 9.447], [5.555, 2.891, 5.784], [8.98, 9.649, 11.456], [9.461, 0.794, 8.631], [3.743, 1.508, 8.756], [9.966, 0.881, 7.101], [5.925, 0.881, 10.747], [0.534, 10.145, 6.789], [2.902, 4.169, 5.932], [2.411, 9.718, 8.528], [6.106, 5.999, 9.879], [6.595, 4.036, 5.272], [4.575, 3.539, 14.572], [0.008, 2.388, 6.824], [5.308, 9.056, 9.764], [5.503, 4.463, 12.013], [2.263, 4.49, 11.915], [3.896, 6.225, 10.896], [0.559, 6.25, 8.639], [9.084, 4.483, 5.871], [5.48, 0.712, 12.296], [1.488, 8.949, 7.442], [4.481, 3.843, 9.688], [8.576, 0.774, 6.291], [6.12, 1.372, 5.609], [6.996, 5.216, 7.572], [7.029, 0.372, 6.546], [2.297, 5.808, 11.025], [2.605, 8.134, 6.556], [6.599, 0.377, 8.17], [6.583, 7.89, 6.099], [9.081, 3.502, 15.412], [1.345, 2.423, 15.526], [5.775, 5.859, 23.097], [0.856, 0.611, 21.291], [3.421, 4.26, 18.989], [1.967, 9.358, 21.573], [7.731, 3.974, 17.118], [8.633, 4.109, 21.092], [4.608, 8.991, 18.732], [5.714, 8.051, 14.679], [7.382, 7.82, 17.503], [8.763, 4.258, 18.918], [3.333, 2.361, 23.061], [0.9, 9.399, 17.414], [-0.619, 0.608, 22.678], [3.386, 0.612, 21.097], [8.582, 2.36, 23.052], [1.97, 2.361, 21.582], [7.217, 5.858, 21.569], [8.58, 5.864, 23.048], [5.777, 9.354, 23.097], [2.359, 2.211, 19.289], [0.524, 2.359, 23.105], [4.632, 0.605, 22.682], [3.384, 4.108, 21.098], [7.492, 9.445, 19.498], [-0.402, 2.619, 19.367], [6.102, 4.106, 21.29], [3.222, 7.541, 18.924], [4.63, 7.606, 22.675], [9.587, 5.46, 15.323], [4.631, 4.107, 22.683], [7.219, 2.358, 21.575], [7.548, 5.854, 19.493], [2.181, 5.843, 19.53], [0.853, 4.109, 21.292], [5.923, 9.742, 15.834], [4.865, 3.635, 17.699], [8.631, 7.608, 21.086], [6.103, 0.607, 21.288], [1.993, 4.009, 17.659], [7.87, 8.435, 14.631], [6.417, 2.42, 17.62], [-0.622, 4.109, 22.68], [6.294, 9.604, 17.837], [1.967, 5.86, 21.575], [0.523, 5.861, 23.099], [8.635, 0.612, 21.09], [0.229, 0.931, 17.729], [3.381, 7.606, 21.091], [5.776, 2.355, 23.101], [3.419, 10.836, 18.876], [7.477, 2.461, 19.391], [-0.56, 9.336, 18.926], [9.051, 0.685, 19.026], [6.691, 2.142, 15.583], [9.414, 1.453, 15.115], [2.356, 5.475, 15.14], [9.94, 5.902, 18.707], [-0.622, 7.608, 22.672], [4.411, 7.387, 13.299], [0.85, 7.609, 21.28], [3.333, 9.356, 23.047], [7.217, 9.357, 21.567], [8.341, 7.031, 15.826], [6.434, 6.321, 15.473], [6.101, 7.608, 21.28], [0.525, 9.355, 23.097], [8.763, 7.575, 18.968], [8.582, 9.359, 23.043], [3.332, 5.861, 23.053], [7.78, 0.626, 17.443], [4.193, 7.576, 15.835], [7.041, 6.508, 12.579], [2.222, 3.632, 13.906], [0.622, 0.977, 14.801], [6.342, 1.791, 13.188], [0.77, 5.768, 16.92], [4.305, 5.988, 18.244], [0.876, 2.591, 18.04], [7.689, 10.64, 14.64], [9.47, 8.109, 11.769], [4.586, 5.375, 16.154], [2.562, 7.66, 14.433], [8.535, 10.433, 12.742], [5.56, 7.858, 11.508], [2.079, 9.32, 19.435], [-0.578, 7.767, 16.899], [2.011, 7.648, 17.308], [-0.371, 3.652, 17.128], [2.618, 10.543, 17.184], [2.594, 9.432, 13.288], [5.308, 0.896, 18.405]]}, "run_times": ["melt and quench of 2 cells with the learned potential PET-MAD, 64 runs (165 atoms): 2,286 to 6,324 s each on 4 vCPUs (AMD EPYC, Intel Xeon).", "r²SCAN relaxation, 128 runs (165 atoms): 93 to 1,275 s each on 16 vCPUs (AMD EPYC, Intel Xeon).", "HSE06 single point, 4 runs (165 atoms): 415 to 929 s each on 16 vCPUs (AMD EPYC, Intel Xeon)."]}